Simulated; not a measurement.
{"formula": "KNaIrBr6", "space_group": "P312", "property": "relaxed structure and formation energy", "method": {"name": "r²SCAN+rVV10", "program": "Our DFT code, and our DFT code for spin–orbit coupling, in r²SCAN's locally collinear form"}, "notes": ["A learned potential took the relaxation's first steps, and DFT finished it. No distortion of lower symmetry was looked for, except any that an order of spins or orbitals brings, so the crystal may be unstable against one.", "The values with spin–orbit coupling rest on a further run, with no atom moved and the spins started along c. All the others leave it out. In our tests on six compounds, our DFT code and VASP differed by 0.01 eV per atom on average in the coupling's effect on the formation energy.", "The hull is built from a list of measured and predicted phases of these elements, in the same method. Most of those were relaxed by a learned potential and then loosely by DFT, which in a few left the potential's cell as it was.", "In our tests the cohesive energies of 22 transition metals missed by 0.4 eV per atom on average, and a compound carries its elements' errors in proportion.", "The states at the Fermi level are averaged over about 0.1 eV.", "The formation energy is relative to bcc K, bcc Na, fcc Ir and solid Br₂.", "Our list of phases has no other structure of this formula, so none was compared.", "Its two gaps alone don't show whether spin–orbit coupling has inverted the bands.", "Without a U, r²SCAN+rVV10 can turn an insulating oxide or halide with moments into a metal.", "The magnetic orders were compared without spin–orbit coupling, which is strong on Ir, and can change which is lowest.", "r²SCAN+rVV10 can give a metal moments that are too large, or that the real one lacks, and can choose the wrong order."], "caution": "Some of these results are doubtful; see the notes after them.", "values": {"formation_energy_eV_per_atom": -0.941, "energy_above_hull_meV_per_atom": 90, "cohesive_energy_eV_per_atom": 3.0, "band_gap_eV": 0.0, "states_at_fermi_level_per_eV_per_atom": 0.51, "unenhanced_sommerfeld_coefficient_mJ_per_K2_per_mol_of_atoms": 1.2, "density_g_per_cm3": 4.26, "volume_Å3_per_atom": 31.77, "magnetic_order": "ferromagnetic", "kind_of_order_is_decided_in_this_method": false, "net_moment_μB_per_formula_unit": 1.0, "formation_energy_with_spin_orbit_eV_per_atom": -0.963, "band_gap_with_spin_orbit_eV": 0.22, "dimensions_of_bonding": 3, "is_polar": false, "nearest_neighbours_Å": {"Ir–Br": 2.48, "Na–Br": 2.9, "K–Br": 3.19}, "neighbours": {"K": "6 Br at 3.19 Å [KBr₆ octahedron, angles 82 to 96°]", "Na": "6 Br at 2.90 Å [NaBr₆ octahedron, angles 73 to 98°]", "Ir": "6 Br at 2.48 Å [IrBr₆ octahedron]", "Br": "1 Ir at 2.48 Å, 1 Na at 2.90 Å and 1 K at 3.19 Å"}, "lowest_mixture_of_other_formulas": [{"formula": "K2IrBr6", "space_group": "P4/mnc", "share_of_atoms": 0.333, "formation_energy_eV_per_atom": -1.089, "structure_is_by_analogy": true}, {"formula": "IrBr3", "space_group": "C2/m", "share_of_atoms": 0.296, "formation_energy_eV_per_atom": -0.386, "structure_is_from": "the Materials Project"}, {"formula": "NaBr", "space_group": "Fm-3m", "share_of_atoms": 0.222, "formation_energy_eV_per_atom": -1.8, "structure_is_from": "the Materials Project"}, {"formula": "KBr3", "space_group": "Pnma", "share_of_atoms": 0.148, "formation_energy_eV_per_atom": -1.036, "structure_is_by_analogy": true}], "energy_above_that_mixture_meV_per_atom": 90}, "structure": {"cell": {"a": 7.13, "c": 6.494}, "sites": [["K", "1a", 0, 0, 0], ["Na", "1d", "1/3", "2/3", 0.5], ["Ir", "1f", "2/3", "1/3", 0.5], ["Br", "6l", 0.3894, 0.0445, 0.7214]], "relaxed_in": "r²SCAN+rVV10", "before_relaxation": {"source": "a calculated one from the Alexandria database", "space_group": "P312", "cell": {"a": 7.267, "c": 6.904}, "sites": [["K", "1a", 0, 0, 0], ["Na", "1d", "1/3", "2/3", 0.5], ["Ir", "1f", "2/3", "1/3", 0.5], ["Br", "6l", 0.3922, 0.0477, 0.7106]]}}, "notes_on_the_results": {"notes": ["Through its 6 Br, Na shares edges with 3 Ir. Through its 6 Br, Ir shares edges with 3 Na. That count leaves out K.", "The magnetic order is undecided, since the lowest states are too close to rank with confidence.", "The Ir ions lie on a symmetry axis and, by a rough count from the net moment, may have their d level partly filled. Uniform strains that split it led to no clearly lower state, but no run started from a Jahn–Teller distortion that alternates from ion to ion. So r²SCAN+rVV10 could have missed a gap that needs such a distortion, or an order of the orbitals or charges.", "Spin–orbit coupling takes its largest spin moment from 0.50 to 0.06 μB.", "The run with the coupling has a gap of 0.22 eV, and the ground state has none without it, where one under 0.05 eV counts as none.", "With spin–orbit coupling, Ir's spin density can point many ways within each atom, and r²SCAN has no unique form for that. The run with it takes the locally collinear form, which follows the spin's direction at each point. The gap and Ir's spin can depend strongly on that choice, and on the code. The projected form, which is our DFT code's default and takes only the spin along one axis, tends to give narrower gaps, and the multicollinear form wider ones. None is known to be the most accurate. We haven't tested this form's energies or densities of states against another code."], "on_the_method": {"known_error": "On compounds with a large volume per atom in our tests, it missed measured formation enthalpies by 0.06 eV per atom and volumes by 1.7% on average. Its competing phases and elements may have used any of our builds. Put on one zero, their energies agreed within 0.13 meV per atom in nine of ten, but about one magnetic run in fifty ended in another state."}}, "run_times": {"relaxation_and_ground_state": ["The learned potential PET-MAD, first guess at the structure, which DFT may not use (9 atoms): 15 s on 4 vCPUs (AMD EPYC).", "Our DFT code, r²SCAN+rVV10 single point, 5 runs (9 atoms): from 18 s (80 k-points, spin-polarised, light settings) to 27 s (150 k-points, spin-polarised, light settings) on 4 vCPUs (Intel Xeon), summing to 1.8 min.", "Our DFT code, r²SCAN+rVV10 single point, 10 runs (spin-polarised): from 7 s (9 atoms, 80 k-points, light settings) to 79 s (18 atoms, 192 k-points) on 16 vCPUs (Intel Xeon), summing to 3.5 min.", "Our DFT code, r²SCAN+rVV10 relaxation, 2 runs (9 atoms, 150 k-points, spin-polarised): 22 s (2 steps) and 29 s (6 steps) on 16 vCPUs (Intel Xeon).", "Our DFT code, r²SCAN+rVV10 single point with band energies, 3 runs (9 atoms, 384 k-points, spin-polarised): from 9 s (bands at 12 k-points) to 43 s (bands at 114 k-points) on 16 vCPUs, summing to 83 s.", "Our DFT code, r²SCAN+rVV10 single point (9 atoms, 80 k-points, with the density of states on a finer mesh, spin-polarised): 51 s on 16 vCPUs (Intel Xeon).", "Our DFT code, r²SCAN+rVV10+SOC single point (9 atoms, 80 k-points, with the density of states on a finer mesh): 78 s on 16 vCPUs (Intel Xeon).", "Our DFT code, r²SCAN+rVV10+SOC single point with band energies (9 atoms, 80 k-points, bands at 15 k-points, with a search for the band edges over many further k-points): 29 s on 16 vCPUs (Intel Xeon).", "Together these used 2.4 vCPU-hours."]}}